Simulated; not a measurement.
{"material": "amorphous SiO₂/largely crystalline HfO₂ with an oxide layer of 75% Nb and 25% Y", "family": "dipole layers between amorphous silica and largely crystalline hafnia", "design": {"dopant": "Y", "codopant": "Nb", "share": 75}, "added_cations_1e14_per_cm2": {"Nb": 5.44, "Y": 1.81}, "method": "Learned potentials made this structure. NEP89 quenched the two films, and PET-MAD relaxed them, and then, with every mass set to 25 u, melted the middle of the stack at 5000 K, held it at 3200 K for 4.5 ps, cooled it to 1400 K in 9 ps and then to 100 K, and relaxed it. r²SCAN at 500 eV (PAW, Γ point, dipole correction) then relaxed it for up to 12 steps, towards 0.12 eV/Å. Atoms tagged 0 stayed where the potentials put them, and those tagged 2 moved as one body. The undoped stacks' and crystalline oxides' values were calculated beforehand in the DFT code, with the same PAW files. A threshold shift is the vacuum step of a blank, which is the same stack with a layer of HfO₂, less this stack's.", "check_against_measurements": "This method missed its check: for six elements, differences between mean shifts were 0.32 V off, where 0.25 was allowed and predicting no change gives 0.44. That supports a large change's direction, and not its size. The other quantities are unchecked. No measured shift was compared for Nb. Measured with Y alone, in other stacks: −0.14 V for 0.1 nm of its oxide, and −0.22 V for 0.7 nm (Zheng et al., IEEE Transactions on Electron Devices, 2022).", "limits": "There is no silicon channel, gate metal or fixed charge, and the layer was put at the interface by hand. The potentials have no explicit long-range electrostatics. PET-MAD's energies favour large dipoles more than r²SCAN's do, so it probably exaggerates differences between layers. The slab's free faces can set its gap. The melt's height is fixed by an assumed volume for each oxide, which the added thickness mostly repeats.", "note": "This is one small glass. Its step scatters from glass to glass by 0.6 to 1.2 V, depending on the layer, so only the mean of many is a prediction. A state's shares are as the DFT code divides it among the atoms, and another division would give other shares.", "zero_of_the_shifts": "The blank only adds HfO₂ to HfO₂, which should shift nothing, yet its vacuum step lies 0.26 ± 0.05 V from that of the stack with no layer, for an unknown cause. So the zero of these shifts is unsure by about that much, and those from the blank were mostly more negative than the measured ones. This layer's mean shift is negative from the blank and positive from the stack with no layer, so the calculation doesn't show which way it moves a threshold.", "threshold_shift_of_all_cells_V": {"mean": -0.268, "standard_error": 0.062, "cells": 126, "mean_from_the_stack_with_no_layer": 0.007}, "r2SCAN": {"vacuum_step_hafnia_less_silica_eV": -1.689, "slab_gap_eV": 2.967, "highest_filled_state_shares": {"Si": 0.08, "O": 0.92, "Hf": 0.0, "Nb": 0.0, "Y": 0.0}, "lowest_empty_state_shares": {"Si": 0.01, "O": 0.32, "Hf": 0.03, "Nb": 0.63, "Y": 0.0}, "threshold_shift_V": -0.286, "largest_force_left_eV_per_angstrom": 0.095, "dopants": {"Nb": {"effective_coordination_number": 4.42, "oxygen_bond_angstrom": 1.918, "share_of_its_oxygens_on_Si": 0.21, "share_of_its_oxygens_on_Hf": 0.64}, "Y": {"effective_coordination_number": 5.67, "oxygen_bond_angstrom": 2.312, "share_of_its_oxygens_on_Si": 0.4, "share_of_its_oxygens_on_Hf": 0.2}}, "Si_O_Si_bridges": 44, "oxygens_on_one_Si": 8, "O_O_bonds": 0}, "structure_from_the_learned_potentials": {"cell_angstrom": [10.5, 10.5, 30.0], "elements": "Si Si O O O Si O Si Si O O Si O O Si O O O O O O Si O O Si Si Si Si O O O Si O O O O Si O Si O O O O O Si O O O Si O O Si O Si O O Si O O O Si O Si O O O O O Si O Si O O O O Hf O Hf O Hf O O Hf O Hf Hf O O Hf O O O Hf O Hf O Hf O O O Hf O Hf O Hf Hf O Hf O O O O O O O O O O O O Hf O O O O Hf Hf O O Hf O O O Hf Hf Hf O Hf O O Hf O O O O Nb O Nb Nb O O Y O Nb Nb Y O O O O O O O O O O O O Nb O", "tags": "01101100010001111011011010111101100111011111110010010011101000001100010021211111222212222112121221111122111221211121212122121212122221222111221111111111111111111111111111", "positions_angstrom": [[5.265, 9.789, 6.428], [7.028, 6.004, 9.108], [8.978, 9.403, 16.913], [4.364, 3.748, 6.833], [1.02, 4.4, 11.474], [4.051, 9.205, 13.035], [2.082, 4.79, 7.483], [4.171, 7.804, 8.441], [0.012, 1.104, 7.155], [5.775, 10.164, 9.957], [4.382, 6.175, 8.161], [0.307, 8.926, 6.163], [2.952, 1.602, 7.638], [8.499, 9.289, 13.969], [10.247, 7.402, 11.015], [7.471, 2.47, 12.979], [1.792, 2.208, 15.051], [5.263, 8.869, 7.805], [9.16, 0.61, 12.079], [10.075, 8.414, 12.274], [6.665, 4.502, 8.954], [6.244, 8.836, 10.798], [1.802, 2.94, 9.343], [0.81, 10.486, 6.266], [8.862, 9.537, 12.427], [8.231, 9.89, 6.4], [2.817, 7.263, 11.211], [2.449, 3.706, 15.186], [3.215, 5.767, 11.735], [1.304, 7.198, 10.663], [0.596, 0.721, 8.653], [8.336, 1.994, 11.666], [9.973, 2.507, 14.032], [3.448, 6.298, 5.792], [4.139, 8.991, 5.502], [9.278, 3.194, 11.107], [3.097, 1.422, 11.849], [7.318, 1.669, 10.456], [2.056, 1.378, 8.971], [2.838, 8.312, 12.456], [7.678, 9.101, 11.439], [9.539, 6.953, 17.544], [6.422, 7.36, 9.926], [1.721, 4.382, 16.49], [10.157, 4.454, 10.613], [3.198, 3.062, 12.22], [1.498, 8.148, 5.372], [10.365, 4.466, 8.96], [0.748, 1.498, 13.977], [6.758, 9.815, 5.742], [2.825, 8.132, 7.583], [5.772, 1.339, 10.125], [8.307, 6.558, 8.253], [2.994, 7.885, 5.975], [3.78, 7.877, 10.022], [2.739, 0.801, 10.333], [2.383, 4.465, 12.303], [8.932, 0.849, 6.792], [9.51, 8.273, 9.892], [9.318, 9.075, 5.474], [3.603, 5.219, 7.053], [0.397, 2.699, 7.044], [4.455, 2.186, 7.439], [5.073, 0.924, 6.602], [4.883, 1.645, 11.448], [9.523, 5.93, 10.996], [5.297, 2.321, 8.838], [10.45, 8.149, 7.582], [1.056, 3.74, 8.153], [5.315, 8.739, 12.138], [9.045, 8.014, 8.411], [8.076, 9.159, 7.833], [2.129, 5.675, 24.568], [1.776, 7.072, 17.442], [9.125, 5.675, 24.565], [9.172, 8.507, 19.042], [5.838, 5.306, 17.068], [4.024, 5.569, 20.416], [8.828, 7.109, 20.486], [7.179, 0.716, 20.551], [9.118, 2.865, 24.624], [2.124, 0.424, 24.574], [0.376, 1.716, 24.202], [0.38, 0.463, 22.618], [8.965, 3.046, 18.514], [9.132, 9.554, 23.105], [9.13, 0.426, 24.576], [0.375, 3.189, 22.816], [3.877, 6.964, 24.2], [5.509, 1.706, 20.12], [3.193, 7.298, 19.964], [5.627, 8.114, 24.627], [7.325, 5.69, 20.508], [5.622, 0.424, 24.561], [9.167, 8.107, 15.36], [7.385, 0.457, 22.618], [2.128, 4.302, 23.097], [9.159, 4.644, 21.033], [0.541, 7.743, 19.659], [2.015, 4.754, 20.838], [3.912, 0.658, 20.541], [2.366, 1.937, 20.448], [9.122, 4.3, 23.098], [7.363, 5.711, 22.618], [0.148, 5.926, 20.516], [2.295, 8.58, 18.803], [0.456, 0.215, 15.003], [5.62, 4.304, 23.101], [2.129, 2.867, 24.625], [7.286, 7.407, 18.392], [2.127, 8.117, 24.626], [7.761, 4.693, 18.812], [6.081, 9.634, 17.102], [3.918, 10.045, 18.899], [7.382, 8.435, 22.815], [9.316, 9.939, 20.841], [5.622, 5.672, 24.579], [6.623, 3.336, 15.299], [3.865, 0.455, 22.613], [8.333, 2.178, 20.154], [5.628, 9.546, 23.097], [5.62, 2.865, 24.625], [0.519, 10.114, 18.612], [3.878, 8.431, 22.808], [8.502, 5.036, 13.732], [3.872, 1.715, 24.194], [1.895, 3.411, 19.099], [3.874, 3.179, 22.8], [5.675, 6.893, 20.218], [7.376, 6.964, 24.202], [0.38, 8.435, 22.805], [0.382, 5.712, 22.613], [7.37, 3.185, 22.806], [0.501, 0.604, 20.487], [0.38, 6.968, 24.196], [2.129, 9.553, 23.099], [3.881, 5.708, 22.616], [5.626, 8.588, 19.05], [5.569, 9.679, 20.951], [3.765, 4.203, 18.853], [7.373, 1.718, 24.196], [9.132, 8.115, 24.628], [2.091, 4.638, 13.9], [7.178, 2.022, 17.745], [0.163, 6.774, 15.182], [7.588, 0.349, 16.887], [1.495, 1.264, 12.572], [0.883, 0.712, 16.879], [7.515, 5.917, 17.136], [7.162, 0.745, 15.223], [4.572, 0.977, 16.1], [5.206, 3.221, 17.193], [8.902, 4.425, 16.5], [8.413, 3.566, 14.59], [4.193, 9.67, 16.38], [5.506, 1.966, 14.044], [7.465, 9.868, 19.082], [9.62, 1.507, 17.128], [2.283, 9.734, 16.804], [7.616, 6.984, 15.579], [2.042, 1.914, 17.628], [0.154, 2.321, 19.453], [2.086, 9.838, 20.869], [5.686, 4.507, 21.032], [0.315, 4.807, 18.736], [4.027, 3.475, 15.339], [4.231, 8.087, 17.596], [4.314, 8.956, 14.629], [0.558, 5.949, 16.81], [3.74, 0.317, 13.016]]}, "structure_after_r2SCAN": {"cell_angstrom": [10.5, 10.5, 30.0], "elements": "Si Si O O O Si O Si Si O O Si O O Si O O O O O O Si O O Si Si Si Si O O O Si O O O O Si O Si O O O O O Si O O O Si O O Si O Si O O Si O O O Si O Si O O O O O Si O Si O O O O Hf O Hf O Hf O O Hf O Hf Hf O O Hf O O O Hf O Hf O Hf O O O Hf O Hf O Hf Hf O Hf O O O O O O O O O O O O Hf O O O O Hf Hf O O Hf O O O Hf Hf Hf O Hf O O Hf O O O O Nb O Nb Nb O O Y O Nb Nb Y O O O O O O O O O O O O Nb O", "tags": "01101100010001111011011010111101100111011111110010010011101000001100010021211111222212222112121221111122111221211121212122121212122221222111221111111111111111111111111111", "positions_angstrom": [[5.265, 9.789, 6.428], [7.028, 6.0, 9.094], [9.338, 9.62, 16.575], [4.364, 3.748, 6.833], [1.079, 4.45, 11.428], [4.111, 9.231, 12.933], [2.082, 4.79, 7.483], [4.171, 7.804, 8.441], [0.012, 1.104, 7.155], [5.809, 10.183, 9.872], [4.382, 6.175, 8.161], [0.307, 8.926, 6.163], [2.952, 1.602, 7.638], [8.565, 9.579, 13.855], [10.257, 7.405, 11.009], [7.582, 2.496, 12.761], [1.885, 2.214, 14.872], [5.263, 8.869, 7.805], [9.298, 0.626, 11.821], [10.036, 8.388, 12.306], [6.665, 4.502, 8.954], [6.276, 8.856, 10.704], [1.795, 2.934, 9.348], [0.81, 10.486, 6.266], [8.888, 9.623, 12.297], [8.231, 9.89, 6.4], [2.838, 7.291, 11.191], [2.605, 3.702, 15.042], [3.292, 5.793, 11.647], [1.316, 7.228, 10.679], [0.596, 0.721, 8.653], [8.429, 1.991, 11.472], [10.098, 2.526, 13.81], [3.448, 6.298, 5.792], [4.139, 8.991, 5.502], [9.377, 3.189, 10.992], [3.218, 1.45, 11.737], [7.411, 1.652, 10.272], [2.056, 1.378, 8.971], [2.866, 8.326, 12.443], [7.693, 9.146, 11.363], [9.934, 7.19, 17.115], [6.428, 7.372, 9.876], [1.936, 4.392, 16.367], [10.208, 4.488, 10.588], [3.314, 3.103, 12.096], [1.498, 8.148, 5.372], [10.365, 4.466, 8.96], [0.846, 1.514, 13.74], [6.758, 9.815, 5.742], [2.825, 8.132, 7.583], [5.846, 1.339, 10.052], [8.307, 6.558, 8.253], [2.994, 7.885, 5.975], [3.774, 7.915, 10.003], [2.873, 0.794, 10.242], [2.47, 4.488, 12.2], [8.932, 0.849, 6.792], [9.534, 8.291, 9.89], [9.318, 9.075, 5.474], [3.603, 5.219, 7.053], [0.397, 2.699, 7.044], [4.455, 2.186, 7.439], [5.073, 0.924, 6.602], [5.014, 1.653, 11.41], [9.544, 5.944, 10.963], [5.297, 2.321, 8.838], [10.45, 8.149, 7.582], [1.056, 3.74, 8.153], [5.336, 8.74, 12.016], [9.045, 8.014, 8.411], [8.076, 9.159, 7.833], [2.482, 5.921, 24.15], [2.195, 7.176, 17.154], [9.478, 5.921, 24.147], [9.541, 8.78, 18.674], [6.19, 5.601, 16.634], [4.35, 5.773, 20.016], [9.182, 7.36, 20.111], [7.523, 0.995, 20.147], [9.471, 3.112, 24.206], [2.476, 0.671, 24.156], [0.729, 1.963, 23.784], [0.733, 0.709, 22.2], [9.293, 3.304, 18.14], [9.484, 9.8, 22.687], [9.482, 0.672, 24.158], [0.728, 3.435, 22.398], [4.23, 7.211, 23.782], [5.838, 1.965, 19.698], [3.406, 7.474, 19.741], [5.979, 8.361, 24.209], [7.664, 5.969, 20.085], [5.975, 0.67, 24.143], [9.631, 8.376, 14.986], [7.737, 0.704, 22.2], [2.48, 4.548, 22.679], [9.491, 4.893, 20.621], [0.858, 7.974, 19.258], [2.343, 4.935, 20.422], [4.246, 0.919, 20.12], [2.697, 2.168, 20.02], [9.475, 4.546, 22.68], [7.716, 5.957, 22.2], [0.488, 6.162, 20.124], [2.64, 8.765, 18.531], [0.635, 0.182, 14.695], [5.973, 4.551, 22.683], [2.482, 3.113, 24.207], [7.677, 7.636, 18.037], [2.48, 8.363, 24.208], [8.057, 4.936, 18.417], [6.413, 9.794, 16.743], [4.265, 10.296, 18.486], [7.734, 8.681, 22.397], [9.65, 10.188, 20.463], [5.975, 5.919, 24.161], [6.755, 3.558, 14.97], [4.218, 0.702, 22.195], [8.682, 2.445, 19.799], [5.98, 9.792, 22.679], [5.972, 3.111, 24.207], [0.792, 10.327, 18.302], [4.231, 8.678, 22.39], [8.702, 5.068, 13.394], [4.225, 1.962, 23.776], [2.195, 3.664, 18.633], [4.227, 3.425, 22.382], [5.964, 7.118, 19.786], [7.729, 7.21, 23.784], [0.733, 8.681, 22.387], [0.734, 5.958, 22.195], [7.722, 3.431, 22.388], [0.854, 0.881, 20.09], [0.732, 7.215, 23.778], [2.481, 9.799, 22.681], [4.234, 5.954, 22.198], [6.027, 8.835, 18.678], [5.929, 9.934, 20.537], [4.096, 4.432, 18.444], [7.725, 1.965, 23.778], [9.485, 8.361, 24.21], [2.175, 4.647, 13.797], [7.516, 2.256, 17.406], [0.628, 7.001, 14.813], [7.933, 0.569, 16.569], [1.599, 1.343, 12.348], [1.191, 0.84, 16.554], [7.875, 6.167, 16.72], [7.401, 1.043, 14.966], [4.836, 1.102, 15.792], [5.572, 3.499, 16.901], [9.138, 4.57, 16.135], [8.564, 3.648, 14.313], [4.49, 9.829, 16.158], [5.62, 2.105, 13.811], [7.835, 10.159, 18.673], [9.93, 1.69, 16.796], [2.535, 9.853, 16.51], [8.105, 7.183, 15.164], [2.382, 1.989, 17.334], [0.484, 2.586, 19.056], [2.44, 10.075, 20.461], [6.042, 4.753, 20.621], [0.576, 5.057, 18.365], [4.179, 3.518, 15.139], [4.556, 8.241, 17.394], [4.499, 8.968, 14.484], [0.932, 6.17, 16.448], [3.783, 0.332, 12.909]]}, "run_times": ["melt and quench of 2 cells with the learned potential PET-MAD, 64 runs (170 atoms): 3,307 to 7,091 s each on 4 vCPUs (AMD EPYC, Intel Xeon).", "r²SCAN relaxation, 127 runs (170 atoms): 112 to 1,051 s each on 16 vCPUs (AMD EPYC, Intel Xeon).", "HSE06 single point, 4 runs (170 atoms): 429 to 949 s each on 16 vCPUs (AMD EPYC, Intel Xeon)."]}